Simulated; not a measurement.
{"formula": "Ba4GeAs4", "space_group": "P-43n", "property": "Bader charges", "method": {"name": "r²SCAN+rVV10, with Bader's analysis of the density", "program": "our DFT code", "known_error": "In our tests on over 100 crystals, our DFT code's and VASP's mean charges of an element differed by 0.01 e in the median, and by about 0.3 e at most, in perchlorates, where our DFT code's match a calculation with all the electrons."}, "notes": ["A Bader charge is not an oxidation state: in a salt it's usually smaller, and in an alloy it also counts how the atoms share the space.", "Our own script averages the atoms' charges, and gives any maximum of the density on a bond between two like atoms of a non-metal or metalloid to those atoms.", "The remaining notes are on the crystal's structure and ground state.", "The gap in r²SCAN+rVV10 is typically 20 to 30% too narrow, by our tests."], "values": {"mean_charges_e": {"Ba": 1.33, "Ge": 0.28, "As": -1.4}, "mean_basin_volumes_Å3": {"Ba": 29.8, "Ge": 17.3, "As": 41.1}}, "structure": {"cell": {"a": 13.398}, "sites": [["Ba", "8e", 0.1437, 0.1437, 0.1437], ["Ba", "24i", 0.0969, 0.3563, 0.8685], ["Ge", "2a", 0, 0, 0], ["Ge", "6c", 0.25, 0.5, 0], ["As", "8e", 0.3936, 0.3936, 0.3936], ["As", "24i", 0.1053, 0.3507, 0.6145]], "relaxed_in": "r²SCAN+rVV10", "starting_structure": "a measured one from the Crystallography Open Database"}, "ground_state": {"method": "r²SCAN+rVV10", "program": "our DFT code", "energy_above_hull_meV_per_atom": 0, "magnetic_order": "none"}, "run_times": {"this_property": ["Our DFT code, r²SCAN+rVV10 single point with Bader charges (72 atoms, 3×3×3 k-mesh): 2.2 min on 16 vCPUs (AMD EPYC)."]}}